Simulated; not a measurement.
{"formula": "Sc6Co2Ga", "space_group": "Immm", "property": "relaxed structure and formation energy", "method": {"name": "r²SCAN", "program": "dft", "known_error": "On magnetic metals in our tests, it missed measured formation enthalpies by 0.08 eV per atom and volumes by 2% on average. Its competing phases and elements may have used any of our builds. Put on one zero, their energies agreed within 0.13 meV per atom in nine of ten, but about one magnetic run in fifty ended in another state."}, "notes": ["A learned potential took the relaxation's first steps, and DFT finished it. No distortion of lower symmetry was looked for, except any that an order of spins or orbitals brings, so the crystal may be unstable against one.", "The hull is built from a list of measured and predicted phases of these elements, in the same method. Most of those were relaxed by a learned potential and then loosely by DFT, which in a few left the potential's cell as it was.", "In our tests the cohesive energies of 22 transition metals missed by 0.4 eV per atom on average, and a compound carries its elements' errors in proportion.", "The states at the Fermi level are averaged over about 0.1 eV.", "A label such as Sc1 counts that element's sites, in the structure's order.", "The formation energy is relative to hcp Sc (ferromagnetic in r²SCAN, unlike the real metal; the moments lower that metal by about 40 meV per Sc atom), ferromagnetic fcc Co (lower in r²SCAN than its usual form) and α-Ga.", "Our list of phases has no other structure of this formula, so none was compared.", "r²SCAN puts the magnetic metals Cr, Fe and Co too low in energy beside many of their compounds, so one that has been made can seem unstable, most of all where that element is among its competing phases. In our tests, the formation energies of CoSb, Co₂P, Zr₂Co, HfCo₂, FeGe, FeSi and Cr₃Si lay about 0.1 to 0.2 eV per atom above measured ones, but those of Pt's alloys with Cr or Fe (CrPt₃, FePt, FePt₃ and Fe₃Pt) lay about as far below."], "caution": "Some of these results are doubtful; see the notes after them.", "values": {"formation_energy_eV_per_atom": -0.302, "energy_above_hull_meV_per_atom": 28, "cohesive_energy_eV_per_atom": 4.35, "band_gap_eV": 0.0, "states_at_fermi_level_per_eV_per_atom": 0.81, "unenhanced_sommerfeld_coefficient_mJ_per_K2_per_mol_of_atoms": 1.9, "density_g_per_cm3": 4.36, "volume_Å3_per_atom": 19.34, "magnetic_order": "antiferromagnetic", "kind_of_order_is_decided_in_this_method": false, "net_moment_μB_per_formula_unit": 0.0, "dimensions_of_bonding": 3, "is_polar": false, "nearest_neighbours_Å": {"Co–Co": 2.19, "Sc–Co": 2.52, "Sc–Ga": 2.81}, "neighbours": {"Sc1": "2 Co at 2.52 and 2.93 Å, 2 Ga at 2.81 and 2.96 Å and 9 Sc at 3.18 to 3.55 Å", "Sc2": "3 Co (1 at 2.52 and 2 at 2.69 Å), 1 Ga at 3.09 Å and 10 Sc at 3.18 to 3.39 Å", "Sc3": "3 Co (2 at 2.73 and 1 at 2.80 Å), 2 Ga at 2.91 and 3.38 Å and 9 Sc at 3.21 to 3.39 Å", "Co1": "8 Sc (2 at 2.52, 4 at 2.69 and 2 at 2.80 Å), 1 Co at 2.76 Å and 1 Ga at 3.03 Å", "Co2": "1 Co at 2.19 Å and 8 Sc (2 at 2.52, 4 at 2.73 and 2 at 2.93 Å)", "Ga1": "12 Sc (4 at 2.96, 4 at 3.09 and 4 at 3.38 Å) [icosahedron]", "Ga2": "8 Sc (4 at 2.81 and 4 at 2.91 Å) and 2 Co at 3.03 Å"}, "lowest_mixture_of_other_formulas": [{"formula": "Sc8CoGa3", "space_group": "P6_3mc", "share_of_atoms": 0.444, "formation_energy_eV_per_atom": -0.498, "structure_is_by_analogy": true}, {"formula": "ScCo", "space_group": "Pm-3m", "share_of_atoms": 0.37, "formation_energy_eV_per_atom": -0.295, "structure_is_from": "the Materials Project"}, {"formula": "Sc", "share_of_atoms": 0.185}], "energy_above_that_mixture_meV_per_atom": 28}, "structure": {"cell": {"a": 8.657, "b": 8.816, "c": 9.122}, "sites": [["Sc", "8l", 0, 0.2988, 0.2396], ["Sc", "8m", 0.1936, 0, 0.1745], ["Sc", "8n", 0.2795, 0.3166, 0], ["Co", "4g", 0, 0.1566, 0], ["Co", "4i", 0, 0, 0.3801], ["Ga", "2b", 0, 0.5, 0.5], ["Ga", "2d", 0.5, 0, 0.5]], "relaxed_in": "r²SCAN", "before_relaxation": {"source": "a calculated one from the Alexandria database", "space_group": "Immm", "cell": {"a": 8.666, "b": 8.789, "c": 9.188}, "sites": [["Sc", "8l", 0, 0.2985, 0.2403], ["Sc", "8m", 0.195, 0, 0.1746], ["Sc", "8n", 0.2796, 0.3164, 0], ["Co", "4g", 0, 0.1585, 0], ["Co", "4i", 0, 0, 0.378], ["Ga", "2b", 0, 0.5, 0.5], ["Ga", "2d", 0.5, 0, 0.5]]}}, "notes_on_the_results": {"notes": ["The relaxed crystal is itself among the listed phases, one built by analogy with a form of Y₆Co₂Ga.", "The magnetic order is undecided, since the lowest states are too close to rank with confidence. DFT often gives a metal weak moments that the real one lacks, so this one's may not be real."]}, "run_times": {"relaxation_and_ground_state": ["The learned potential PET-OMat, first guess at the structure, which DFT may not use (18 atoms): 8 s on 4 vCPUs (Intel Xeon).", "r²SCAN single point, 2 runs (18 atoms): 21 s (108 k-points, light settings) and 51 s (3×3×3 k-mesh, spin-polarised) on 4 vCPUs (AMD EPYC).", "r²SCAN single point, 13 runs (spin-polarised): from 20 s (18 atoms, 108 k-points, light settings) to 1.7 min (36 atoms, 128 k-points) on 16 vCPUs (AMD EPYC), summing to 11 min.", "r²SCAN relaxation, 2 runs (spin-polarised, 6 steps): 94 s (36 atoms, 54 k-points) and 2.0 min (18 atoms, 108 k-points) on 16 vCPUs (AMD EPYC).", "r²SCAN single point with band energies (36 atoms, 128 k-points, bands at 92 k-points, spin-polarised): 3.7 min on 16 vCPUs (AMD EPYC).", "Together these used 5.1 vCPU-hours."]}}